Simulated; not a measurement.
{"formula": "HgAs2O6", "space_group": "P-31m", "property": "electronic permittivity and Born charges", "method": {"name": "HSE06 perturbation theory, with the ions held, on the structure from r²SCAN", "program": "dft", "known_error": "In our tests of HSE06 on 19 crystals without moments, the electronic permittivity was typically 2% from the measured one, and at worst 35% too low."}, "notes": ["The indices and the reflectance, at normal incidence, hold well below the gap and above the vibrations, and the polarisability is by Clausius and Mossotti's relation. A single permittivity is a mean over directions, and the single index and the reflectance follow from the mean electronic permittivity. The principal indices are listed lowest first, and the birefringence is their spread.", "Tensors have x along a and y in the plane of a and b, and a Born tensor is that of the atom at its site's listed position, with a row for each direction of the field.", "The structure's stability wasn't tested in HSE06.", "The values leave out spin–orbit coupling.", "The remaining notes are on the crystal's structure and ground state.", "The gap in r²SCAN is typically 20 to 30% too narrow, by our tests."], "structure": {"cell": {"a": 4.87, "c": 5.039}, "sites": [["Hg", "1a", 0, 0, 0], ["As", "2d", "1/3", "2/3", 0.5], ["O", "6k", 0.379, 0, 0.2968]], "relaxed_in": "r²SCAN", "starting_structure": "a measured one from the Crystallography Open Database"}, "values": {"electronic_permittivity": 3.99, "refractive_index": 2.0, "principal_refractive_indices": [1.951, 2.022, 2.022], "birefringence": 0.071, "reflectance_below_the_gap": 0.111, "electronic_polarisability_Å3_per_formula_unit": 12.3, "electronic_permittivity_tensor": [[4.09, 0, 0], [0, 4.09, 0], [0, 0, 3.81]], "born_charges_e": [{"site": "Hg", "mean": 3.02, "tensor": [[2.78, 0, 0], [0, 2.78, 0], [0, 0, 3.51]]}, {"site": "As", "mean": 4.47, "tensor": [[5.04, 0, 0], [0, 5.04, 0], [0, 0, 3.33]]}, {"site": "O", "mean": -1.99, "tensor": [[-1.82, 0, -0.62], [0, -2.47, 0], [-0.55, 0, -1.7]]}]}, "ground_state": {"method": "r²SCAN", "program": "dft", "energy_above_hull_meV_per_atom": 0, "magnetic_order": "none"}, "run_times": {"this_property": ["HSE06 single point (9 atoms, 4×4×4 k-mesh): 9 s on 16 vCPUs (AMD EPYC).", "HSE06 DFPT permittivity and Born charges with their ground state (9 atoms, 4×4×4 k-mesh, further k-points of its own for the field's response): 48 s on 16 vCPUs (AMD EPYC).", "Together these used 15 vCPU-minutes."]}}